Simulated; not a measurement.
{"formula": "CaCuP2O7", "space_group": "P2_1/c", "property": "band gap", "method": {"name": "HSE06, without phonons or spin–orbit coupling", "program": "dft", "known_error": "In our tests on nine magnetic oxides of copper, HSE06's gap was always wider than the measured one, by 1.4 eV on average."}, "notes": ["Excitations within a partly filled d shell can absorb light far below this gap.", "Coordinates of k are in the reciprocal axes of the conventional cell.", "The remaining notes are on the crystal's structure and ground state.", "r²SCAN can choose the wrong magnetic order, or give one to a crystal that really has none."], "caution": "The crystal's structure or ground state is in some doubt; see the notes after the results.", "structure": {"cell": {"a": 5.233, "b": 8.035, "c": 13.256, "beta": 111.72}, "sites": [["Ca", "4e", 0.0126, 0.1786, 0.2242], ["Cu", "4e", 0.3163, 0.64, 0.6109], ["P", "4e", 0.3265, 0.2011, 0.0148], ["P", "4e", 0.4108, 0.0277, 0.6643], ["O", "4e", 0.1158, 0.1851, 0.9018], ["O", "4e", 0.1782, 0.0434, 0.7054], ["O", "4e", 0.2517, 0.1021, 0.0995], ["O", "4e", 0.3108, 0.1059, 0.5455], ["O", "4e", 0.3303, 0.6229, 0.7657], ["O", "4e", 0.3738, 0.6653, 0.4716], ["O", "4e", 0.498, 0.6496, 0.1547]], "relaxed_in": "r²SCAN", "starting_structure": "a measured one from the Crystallography Open Database"}, "values": {"band_gap_eV": 4.3, "gap_type": "direct", "valence_top_at": "zone-boundary point k = (0.5, 0.5, −0.5)", "conduction_bottom_at": "zone-boundary point k = (0.5, 0.5, −0.5)", "least_direct_gap_eV": 4.3, "sizes_of_the_largest_moments_within_atomic_spheres_μB": {"Cu": 0.79}}, "ground_state": {"method": "r²SCAN", "program": "dft", "energy_above_hull_meV_per_atom": 0, "band_gap_eV": 1.57, "magnetic_order": "antiferromagnetic"}, "notes_on_the_results": {"notes": ["The conduction bands are as low at the zone-boundary point k = (0.5, 0, −0.5), to within 0.01 eV.", "The remaining notes are on the crystal's structure and ground state.", "Learned potentials relaxed some other structures of this formula and put them higher, and DFT didn't calculate them, so one may still be lower."]}, "run_times": {"this_property": ["HSE06 single point with band energies (44 atoms, 16 k-points, bands at 1 k-point, spin-polarised): 68 s on 32 vCPUs (AMD EPYC)."]}}